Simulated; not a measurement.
{"formula": "CsMgPO4·6H2O", "space_group": "P6_3mc", "property": "band gap under pressure", "method": {"name": "r²SCAN+rVV10, from cells of slightly less and more volume with the shape and atoms relaxed, at 0 K", "program": "dft", "known_error": "In our tests of r²SCAN on nine mostly stiff crystals without moments, the gap's dE/d ln V was on average 1.0 eV from the measured one and its dE/dP 7 meV per GPa, though a soft crystal's error per GPa can be many times that."}, "notes": ["Its molecules, chains or layers are only weakly bound to one another, so the modulus, and any slope per GPa, is rough.", "The remaining notes are on the crystal's structure and ground state.", "The gap in r²SCAN+rVV10 is typically 20 to 30% too narrow, by our tests."], "caution": "Some of these results are doubtful; see the notes after them.", "structure": {"cell": {"a": 6.8, "c": 12.026}, "sites": [["Cs", "2b", "1/3", "2/3", -0.0049], ["Mg", "2b", "1/3", "2/3", 0.3807], ["H", "6c", 0.116, 0.884, 0.4264], ["H", "6c", 0.1626, 0.8374, 0.5516], ["H", "12d", 0.0195, 0.393, 0.7439], ["P", "2a", 0, 0, 0.2219], ["O", "2a", 0, 0, 0.3503], ["O", "6c", 0.124, 0.876, 0.6805], ["O", "6c", 0.186, 0.814, 0.4722], ["O", "6c", 0.4801, 0.5199, 0.2838]], "relaxed_in": "r²SCAN+rVV10", "starting_structure": "a measured one from the Crystallography Open Database"}, "values": {"gap_slope_with_pressure_meV_per_GPa": 144, "gap_slope_with_log_volume_eV": -7.17, "least_direct_gap_slope_with_log_volume_eV": -7.16, "hydrostatic_bulk_modulus_GPa": 49.7}, "ground_state": {"method": "r²SCAN+rVV10", "program": "dft", "energy_above_hull_meV_per_atom": 0, "band_gap_eV": 5.57, "magnetic_order": "none"}, "notes_on_the_results": {"notes": ["With 2% less and more volume (steps of 0.02 in ln V), and the shape and atoms relaxed, the pressure changes by +1.02 and −0.96 GPa, which is a bulk modulus of 49.7 GPa. Each 1% of volume changes a by 0.49% and c by 0.01%.", "The r²SCAN+rVV10 gap changes by +142 meV when squeezed and by −145 meV when stretched, so dE/d ln V is −7.17 eV and dE/dP is 144.4 meV per GPa.", "The gap stays direct, so the least direct gap has nearly the same slope.", "Its elastic constants didn't settle whether the structure is mechanically stable, and these results are for it with its symmetry kept."]}, "run_times": {"this_property": ["r²SCAN+rVV10 relaxation in a fixed cell, 7 runs (50 atoms, 108 k-points): from 21 s (1 step) to 39 s (6 steps) on 16 vCPUs (AMD EPYC), summing to 3.5 min.", "r²SCAN+rVV10 single point with band energies, 3 runs (50 atoms, 32 k-points, bands at 34 k-points): 18 to 19 s each on 16 vCPUs (AMD EPYC), summing to 56 s.", "Together these used 70 vCPU-minutes."]}}